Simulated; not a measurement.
{"material": "amorphous SiO₂/largely crystalline HfO₂ with an oxide layer of 75% Sn and 25% Li", "family": "dipole layers between amorphous silica and largely crystalline hafnia", "design": {"dopant": "Sn", "codopant": "Li", "share": 25}, "added_cations_1e14_per_cm2": {"Li": 1.81, "Sn": 5.44}, "method": "Learned potentials made this structure. NEP89 quenched the two films, and PET-MAD relaxed them, and then, with every mass set to 25 u, melted the middle of the stack at 5000 K, held it at 3200 K for 4.5 ps, cooled it to 1400 K in 9 ps and then to 100 K, and relaxed it. r²SCAN at 500 eV (PAW, Γ point, dipole correction) then relaxed it for up to 12 steps, towards 0.12 eV/Å. Atoms tagged 0 stayed where the potentials put them, and those tagged 2 moved as one body. The undoped stacks' and crystalline oxides' values were calculated beforehand in the DFT code, with the same PAW files. A threshold shift is the vacuum step of a blank, which is the same stack with a layer of HfO₂, less this stack's.", "check_against_measurements": "This method missed its check: for six elements, differences between mean shifts were 0.32 V off, where 0.25 was allowed and predicting no change gives 0.44. That supports a large change's direction, and not its size. The other quantities are unchecked. No measured shift was compared for Li. No measured shift was compared for Sn.", "limits": "There is no silicon channel, gate metal or fixed charge, and the layer was put at the interface by hand. The potentials have no explicit long-range electrostatics. PET-MAD's energies favour large dipoles more than r²SCAN's do, so it probably exaggerates differences between layers. The slab's free faces can set its gap. The melt's height is fixed by an assumed volume for each oxide, which the added thickness mostly repeats.", "note": "This is one small glass. Its step scatters from glass to glass by 0.6 to 1.2 V, depending on the layer, so only the mean of many is a prediction. A state's shares are as the DFT code divides it among the atoms, and another division would give other shares.", "zero_of_the_shifts": "The blank only adds HfO₂ to HfO₂, which should shift nothing, yet its vacuum step lies 0.26 ± 0.05 V from that of the stack with no layer, for an unknown cause. So the zero of these shifts is unsure by about that much, and those from the blank were mostly more negative than the measured ones.", "threshold_shift_of_all_cells_V": {"mean": -0.307, "standard_error": 0.076, "cells": 122, "mean_from_the_stack_with_no_layer": -0.059}, "r2SCAN": {"vacuum_step_hafnia_less_silica_eV": -2.427, "slab_gap_eV": 3.612, "highest_filled_state_shares": {"Si": 0.02, "O": 0.96, "Hf": 0.01, "Sn": 0.0, "Li": 0.0}, "lowest_empty_state_shares": {"Si": 0.02, "O": 0.58, "Hf": 0.14, "Sn": 0.25, "Li": 0.01}, "threshold_shift_V": 0.025, "largest_force_left_eV_per_angstrom": 0.265, "dopants": {"Li": {"effective_coordination_number": 4.22, "oxygen_bond_angstrom": 2.066, "share_of_its_oxygens_on_Si": 0.0, "share_of_its_oxygens_on_Hf": 1.0}, "Sn": {"effective_coordination_number": 4.85, "oxygen_bond_angstrom": 2.016, "share_of_its_oxygens_on_Si": 0.41, "share_of_its_oxygens_on_Hf": 0.63}}, "Si_O_Si_bridges": 39, "oxygens_on_one_Si": 18, "O_O_bonds": 0}, "structure_from_the_learned_potentials": {"cell_angstrom": [10.5, 10.5, 29.0], "elements": "Si O O O O O Si Si Si O O Si O O O O Si O Si O O Si Si O O O Si O O Si O O Si Si O Si O Si O O Si Si Si O O O O O Si O O O O O O O O O Si O O O Si O Si O Si O O O Si O Hf Hf Hf O O O O O O O O O O O O Hf Hf Hf O O Hf Hf Hf O Hf Hf O Hf Hf O O O O O Hf O O O Hf Hf O Hf O O O Hf O Hf O O O O O O O O Hf O O O O O O Hf Hf Hf O Hf O O O O O O Sn Sn O O O O O Sn Li Sn Sn O O Sn O O O Li O", "tags": "111000101110100101011000000101000111100011001001010100101011011010010101222211222112211111121122212121211122111121112212211112222212212122211122111111111111111111111", "positions_angstrom": [[9.294, 5.659, 11.254], [9.058, 5.017, 9.803], [5.587, 9.213, 10.068], [1.648, 9.165, 5.65], [3.771, 7.743, 5.272], [7.476, 1.032, 5.913], [1.304, 2.137, 13.343], [8.667, 5.42, 8.326], [2.08, 6.036, 15.147], [0.311, 0.914, 12.862], [6.673, 1.078, 10.221], [5.131, 8.196, 6.059], [6.022, 0.269, 16.594], [7.151, 5.95, 8.206], [3.136, 3.356, 7.215], [7.648, 9.54, 12.056], [9.757, 3.975, 6.304], [8.326, 4.845, 12.265], [4.71, 3.02, 7.187], [5.366, 6.785, 14.52], [1.83, 4.195, 9.55], [0.182, 9.459, 6.266], [2.316, 7.725, 5.968], [6.136, 0.165, 7.935], [9.752, 8.157, 5.928], [8.655, 4.036, 7.492], [6.038, 0.501, 6.375], [4.125, 9.018, 12.199], [9.465, 2.635, 5.498], [1.717, 4.495, 11.195], [4.958, 1.707, 6.249], [1.26, 6.576, 5.549], [10.224, 6.617, 6.114], [4.719, 8.18, 10.954], [5.828, 4.333, 13.199], [5.645, 2.355, 10.176], [2.962, 4.687, 15.426], [5.891, 5.716, 7.217], [1.317, 1.88, 8.517], [0.708, 3.971, 7.021], [6.692, 10.172, 9.396], [7.072, 3.802, 12.298], [0.189, 0.71, 8.676], [9.818, 6.382, 7.685], [8.594, 9.999, 17.226], [0.458, 9.828, 7.842], [9.933, 0.17, 5.55], [4.307, 1.96, 10.992], [9.016, 1.282, 6.266], [1.434, 3.113, 12.056], [6.062, 6.858, 6.043], [10.266, 0.741, 10.212], [9.345, 1.273, 7.887], [4.539, 5.926, 8.109], [3.555, 7.668, 9.924], [2.402, 7.455, 7.578], [8.732, 7.188, 11.145], [9.585, 5.311, 5.375], [0.501, 0.056, 11.482], [3.084, 5.116, 11.788], [4.741, 8.423, 7.63], [3.698, 9.683, 15.364], [7.579, 0.016, 16.054], [5.104, 2.772, 8.732], [8.679, 8.8, 11.061], [5.697, 9.625, 5.552], [1.774, 3.389, 8.086], [0.398, 5.456, 11.513], [5.662, 4.224, 6.617], [0.883, 5.072, 17.93], [3.788, 7.325, 8.385], [8.12, 9.358, 9.581], [4.384, 4.542, 23.288], [7.884, 9.795, 23.306], [6.134, 1.878, 22.192], [7.884, 0.763, 21.914], [2.295, 7.689, 19.682], [7.939, 7.098, 18.076], [6.135, 8.5, 23.676], [4.385, 3.289, 21.703], [7.887, 8.544, 21.721], [6.314, 4.689, 19.496], [2.047, 10.436, 11.117], [6.132, 5.69, 23.721], [6.13, 0.444, 23.728], [10.192, 9.162, 11.55], [6.075, 2.226, 20.132], [4.388, 3.821, 16.458], [2.464, 6.196, 18.409], [7.53, 3.284, 16.176], [6.176, 7.311, 20.053], [4.384, 0.762, 21.906], [0.006, 3.998, 16.058], [0.74, 3.701, 19.603], [4.383, 9.797, 23.303], [0.883, 0.763, 21.907], [0.884, 4.544, 23.294], [5.765, 0.878, 18.568], [4.386, 8.542, 21.72], [4.344, 0.964, 15.092], [7.882, 4.542, 23.292], [9.678, 2.137, 20.0], [2.634, 0.446, 23.724], [3.082, 1.974, 16.361], [2.872, 6.88, 14.035], [2.486, 2.239, 19.889], [2.635, 7.132, 22.201], [9.63, 3.25, 23.667], [0.562, 2.382, 17.786], [7.683, 2.374, 12.821], [4.436, 3.808, 19.742], [0.627, 8.891, 19.773], [9.637, 8.503, 23.677], [7.999, 3.496, 19.558], [2.535, 4.796, 19.945], [2.428, 7.001, 16.488], [7.884, 6.018, 21.908], [9.633, 1.881, 22.196], [7.699, 1.936, 18.106], [9.635, 7.134, 22.202], [2.636, 5.691, 23.721], [6.507, 9.872, 19.481], [0.985, 10.325, 18.317], [9.802, 7.45, 19.96], [4.938, 7.674, 17.466], [2.635, 3.251, 23.659], [0.879, 3.29, 21.71], [9.635, 0.446, 23.728], [2.634, 1.88, 22.19], [7.883, 3.291, 21.706], [6.202, 4.805, 16.688], [9.634, 5.691, 23.722], [0.885, 6.015, 21.907], [9.568, 4.687, 20.004], [0.884, 8.541, 21.72], [4.195, 7.84, 15.621], [0.884, 9.797, 23.302], [6.134, 7.133, 22.2], [6.132, 3.248, 23.661], [7.877, 8.463, 19.562], [5.34, 0.693, 13.351], [8.854, 4.04, 15.054], [4.385, 6.016, 21.903], [2.634, 8.503, 23.674], [4.593, 2.674, 18.149], [4.176, 5.212, 18.117], [2.444, 1.219, 18.12], [9.587, 0.897, 18.335], [3.939, 0.046, 18.659], [6.47, 3.593, 10.792], [9.386, 9.953, 19.758], [7.456, 9.635, 14.72], [0.54, 5.682, 15.154], [3.728, 0.424, 12.004], [4.767, 8.818, 19.726], [7.343, 0.517, 13.263], [6.15, 6.268, 18.168], [5.586, 2.629, 15.463], [8.123, 1.434, 15.455], [4.553, 5.857, 12.933], [5.472, 6.893, 11.534], [8.818, 4.071, 17.613], [0.814, 2.767, 14.73], [9.421, 5.912, 18.504], [2.828, 1.422, 13.594]]}, "structure_after_r2SCAN": {"cell_angstrom": [10.5, 10.5, 29.0], "elements": "Si O O O O O Si Si Si O O Si O O O O Si O Si O O Si Si O O O Si O O Si O O Si Si O Si O Si O O Si Si Si O O O O O Si O O O O O O O O O Si O O O Si O Si O Si O O O Si O Hf Hf Hf O O O O O O O O O O O O Hf Hf Hf O O Hf Hf Hf O Hf Hf O Hf Hf O O O O O Hf O O O Hf Hf O Hf O O O Hf O Hf O O O O O O O O Hf O O O O O O Hf Hf Hf O Hf O O O O O O Sn Sn O O O O O Sn Li Sn Sn O O Sn O O O Li O", "tags": "111000101110100101011000000101000111100011001001010100101011011010010101222211222112211111121122212121211122111121112212211112222212212122211122111111111111111111111", "positions_angstrom": [[9.303, 5.611, 11.241], [9.076, 4.984, 9.789], [5.479, 9.229, 10.062], [1.648, 9.165, 5.65], [3.771, 7.743, 5.272], [7.476, 1.032, 5.913], [1.053, 2.176, 13.286], [8.667, 5.42, 8.326], [1.518, 6.104, 15.297], [0.083, 0.95, 12.814], [6.582, 1.044, 10.318], [5.131, 8.196, 6.059], [5.574, 0.463, 16.593], [7.151, 5.95, 8.206], [3.136, 3.356, 7.215], [7.409, 9.303, 12.139], [9.757, 3.975, 6.304], [8.378, 4.709, 12.219], [4.71, 3.02, 7.187], [5.059, 6.929, 14.481], [1.848, 4.204, 9.546], [0.182, 9.459, 6.266], [2.316, 7.725, 5.968], [6.136, 0.165, 7.935], [9.752, 8.157, 5.928], [8.655, 4.036, 7.492], [6.038, 0.501, 6.375], [4.027, 9.016, 12.197], [9.465, 2.635, 5.498], [1.7, 4.492, 11.179], [4.958, 1.707, 6.249], [1.26, 6.576, 5.549], [10.224, 6.617, 6.114], [4.638, 8.187, 10.96], [5.967, 4.456, 13.377], [5.516, 2.322, 10.207], [2.057, 4.636, 15.873], [5.891, 5.716, 7.217], [1.317, 1.88, 8.517], [0.708, 3.971, 7.021], [6.61, 10.158, 9.406], [7.064, 3.775, 12.361], [0.189, 0.71, 8.676], [9.818, 6.382, 7.685], [8.115, 10.151, 17.262], [0.458, 9.828, 7.842], [9.933, 0.17, 5.55], [4.15, 1.844, 10.91], [9.016, 1.282, 6.266], [1.309, 3.118, 11.996], [6.062, 6.858, 6.043], [10.193, 0.718, 10.187], [9.345, 1.273, 7.887], [4.539, 5.926, 8.109], [3.504, 7.636, 9.925], [2.402, 7.455, 7.578], [8.671, 7.109, 11.166], [9.585, 5.311, 5.375], [0.323, 0.032, 11.496], [3.094, 5.029, 11.834], [4.741, 8.423, 7.63], [3.396, 9.643, 15.24], [7.198, 0.401, 16.151], [5.104, 2.772, 8.732], [8.522, 8.711, 11.111], [5.697, 9.625, 5.552], [1.774, 3.389, 8.086], [0.414, 5.492, 11.496], [5.662, 4.224, 6.617], [0.131, 5.132, 17.985], [3.788, 7.325, 8.385], [8.017, 9.337, 9.649], [3.679, 4.599, 23.419], [7.179, 9.851, 23.438], [5.428, 1.934, 22.323], [7.179, 0.819, 22.045], [1.589, 7.687, 19.755], [7.253, 7.145, 18.204], [5.43, 8.557, 23.807], [3.68, 3.346, 21.835], [7.182, 8.6, 21.852], [5.585, 4.689, 19.609], [1.875, 10.341, 11.193], [5.426, 5.746, 23.852], [5.425, 0.5, 23.859], [9.987, 9.172, 11.626], [5.249, 2.234, 20.265], [3.717, 3.828, 16.605], [1.752, 6.203, 18.457], [6.894, 3.749, 15.944], [5.486, 7.33, 20.192], [3.679, 0.818, 22.037], [-0.365, 4.032, 15.969], [0.052, 3.746, 19.7], [3.678, 9.853, 23.434], [0.178, 0.82, 22.038], [0.178, 4.6, 23.425], [5.186, 0.917, 18.658], [3.681, 8.598, 21.851], [3.964, 0.979, 15.175], [7.177, 4.598, 23.423], [9.122, 2.182, 20.152], [1.928, 0.503, 23.855], [2.55, 1.831, 16.39], [2.526, 6.683, 14.21], [1.877, 2.27, 19.989], [1.93, 7.189, 22.332], [8.925, 3.307, 23.798], [-0.026, 2.45, 17.862], [7.548, 2.326, 12.95], [3.697, 3.801, 19.863], [-0.064, 8.883, 19.902], [8.932, 8.559, 23.808], [7.284, 3.524, 19.641], [1.806, 4.836, 20.033], [1.855, 7.119, 16.577], [7.179, 6.074, 22.039], [8.928, 1.937, 22.327], [7.114, 1.774, 18.619], [8.93, 7.19, 22.333], [1.93, 5.747, 23.852], [5.795, 9.858, 19.559], [0.364, 10.398, 18.531], [9.091, 7.473, 20.136], [4.356, 7.697, 17.505], [1.93, 3.307, 23.79], [0.174, 3.347, 21.841], [8.93, 0.502, 23.859], [1.929, 1.936, 22.321], [7.178, 3.347, 21.838], [5.399, 5.012, 16.686], [8.928, 5.747, 23.853], [0.18, 6.072, 22.039], [8.876, 4.705, 20.043], [0.179, 8.597, 21.851], [3.725, 7.798, 15.624], [0.178, 9.854, 23.434], [5.429, 7.189, 22.331], [5.427, 3.305, 23.792], [7.191, 8.488, 19.696], [5.051, 0.755, 13.39], [8.47, 4.334, 15.062], [3.68, 6.072, 22.034], [1.929, 8.559, 23.805], [3.924, 2.691, 18.225], [3.485, 5.235, 18.267], [1.842, 1.238, 18.206], [8.99, 0.952, 18.5], [3.337, 0.054, 18.68], [6.281, 3.539, 10.947], [8.706, 9.958, 19.866], [7.353, 10.169, 14.736], [-0.025, 5.822, 15.142], [3.515, 0.413, 12.053], [4.054, 8.901, 19.784], [6.991, 0.473, 13.005], [5.472, 6.29, 18.322], [4.955, 2.824, 15.439], [7.714, 1.92, 16.029], [4.557, 5.839, 12.918], [5.428, 6.901, 11.523], [7.769, 4.171, 17.72], [0.427, 2.855, 14.594], [8.696, 5.878, 18.49], [2.551, 1.462, 13.598]]}, "run_times": ["melt and quench of 2 cells with the learned potential PET-MAD, 64 runs (165 atoms): 2,043 to 7,352 s each on 4 vCPUs (AMD EPYC, Intel Xeon).", "r²SCAN relaxation, 126 runs (165 atoms): 115 to 735 s each on 16 vCPUs (AMD EPYC, Intel Xeon).", "HSE06 single point, 3 runs (165 atoms): 440 to 572 s each on 16 vCPUs (AMD EPYC)."]}